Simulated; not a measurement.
{"material": "amorphous SiO₂/largely crystalline HfO₂ with an oxide layer of 75% Mo and 25% Ta", "family": "dipole layers between amorphous silica and largely crystalline hafnia", "design": {"dopant": "Ta", "codopant": "Mo", "share": 75}, "added_cations_1e14_per_cm2": {"Mo": 5.44, "Ta": 1.81}, "method": "Learned potentials made this structure. NEP89 quenched the two films, and PET-MAD relaxed them, and then, with every mass set to 25 u, melted the middle of the stack at 5000 K, held it at 3200 K for 4.5 ps, cooled it to 1400 K in 9 ps and then to 100 K, and relaxed it. r²SCAN at 500 eV (PAW, Γ point, dipole correction) then relaxed it for up to 12 steps, towards 0.12 eV/Å. Atoms tagged 0 stayed where the potentials put them, and those tagged 2 moved as one body. The undoped stacks' and crystalline oxides' values were calculated beforehand in the DFT code, with the same PAW files. A threshold shift is the vacuum step of a blank, which is the same stack with a layer of HfO₂, less this stack's.", "check_against_measurements": "This method missed its check: for six elements, differences between mean shifts were 0.32 V off, where 0.25 was allowed and predicting no change gives 0.44. That supports a large change's direction, and not its size. The other quantities are unchecked. No measured shift was compared for Mo.", "limits": "There is no silicon channel, gate metal or fixed charge, and the layer was put at the interface by hand. The potentials have no explicit long-range electrostatics. PET-MAD's energies favour large dipoles more than r²SCAN's do, so it probably exaggerates differences between layers. The slab's free faces can set its gap. The melt's height is fixed by an assumed volume for each oxide, which the added thickness mostly repeats.", "note": "This is one small glass. Its step scatters from glass to glass by 0.6 to 1.2 V, depending on the layer, so only the mean of many is a prediction. A state's shares are as the DFT code divides it among the atoms, and another division would give other shares.", "zero_of_the_shifts": "The blank only adds HfO₂ to HfO₂, which should shift nothing, yet its vacuum step lies 0.26 ± 0.05 V from that of the stack with no layer, for an unknown cause. So the zero of these shifts is unsure by about that much, and those from the blank were mostly more negative than the measured ones.", "threshold_shift_of_all_cells_V": {"mean": -0.42, "standard_error": 0.08, "cells": 127, "mean_from_the_stack_with_no_layer": -0.156}, "r2SCAN": {"vacuum_step_hafnia_less_silica_eV": -1.511, "slab_gap_eV": 2.682, "highest_filled_state_shares": {"O": 0.95, "Si": 0.0, "Hf": 0.04, "Ta": 0.0, "Mo": 0.0}, "lowest_empty_state_shares": {"O": 0.37, "Si": 0.0, "Hf": 0.05, "Ta": 0.0, "Mo": 0.58}, "threshold_shift_V": -0.874, "largest_force_left_eV_per_angstrom": 0.069, "dopants": {"Mo": {"effective_coordination_number": 3.9, "oxygen_bond_angstrom": 1.781, "share_of_its_oxygens_on_Si": 0.15, "share_of_its_oxygens_on_Hf": 0.69}, "Ta": {"effective_coordination_number": 5.25, "oxygen_bond_angstrom": 1.948, "share_of_its_oxygens_on_Si": 0.55, "share_of_its_oxygens_on_Hf": 0.45}}, "Si_O_Si_bridges": 42, "oxygens_on_one_Si": 12, "O_O_bonds": 0}, "structure_from_the_learned_potentials": {"cell_angstrom": [10.5, 10.5, 31.0], "elements": "O Si Si Si O O O Si O O O Si Si O Si O Si Si Si O Si O O Si O O O Si Si O O O O O Si O O Si O O Si O O O O Si O O Si O O O O Si O Si O O O Si Si O O Si O O O O O O O O Hf O O Hf O O O O Hf O O Hf Hf O Hf O O O Hf O Hf O O O O O Hf O Hf O O O Hf O O Hf O O Hf Hf O O Hf O O O O Hf Hf O O O O Hf O Hf O O Hf O O O Hf O O O Hf O Hf O O Hf O Ta O Ta O O Mo O O Mo Mo O O O O O O O O O O O O Mo O O O O O Mo Mo", "tags": "1110001111100100011011100101100111000101100000110010101100000111001000012121221112122112221111122121211122121111212222112211112222121122222211211111111111111111111111111111111", "positions_angstrom": [[3.689, 3.055, 12.668], [6.817, 3.277, 11.537], [6.667, 7.063, 9.373], [1.159, 3.825, 6.189], [6.919, 7.622, 6.204], [6.469, 1.469, 6.426], [10.455, 4.196, 10.174], [0.352, 4.727, 11.673], [7.625, 0.102, 11.465], [6.732, 0.312, 14.534], [3.735, 9.146, 11.466], [8.874, 3.632, 6.514], [10.361, 4.846, 8.689], [4.218, 0.459, 13.328], [3.841, 4.795, 5.992], [1.033, 4.197, 7.775], [7.846, 0.888, 7.103], [8.208, 0.993, 10.205], [3.336, 10.268, 10.379], [4.77, 3.497, 5.594], [8.169, 5.783, 11.698], [9.818, 0.835, 10.287], [2.998, 8.773, 14.051], [8.081, 8.376, 7.088], [1.217, 0.791, 8.425], [9.772, 5.934, 11.944], [1.856, 8.238, 7.606], [4.067, 9.359, 13.049], [0.502, 10.485, 9.604], [8.982, 2.022, 6.808], [10.392, 9.069, 9.058], [7.858, 4.281, 12.256], [5.8, 7.659, 10.596], [7.262, 6.789, 12.58], [2.26, 1.358, 7.323], [3.602, 4.779, 7.592], [3.718, 9.927, 8.816], [10.08, 2.947, 14.12], [2.317, 4.683, 5.4], [7.703, 2.507, 10.435], [4.528, 1.678, 12.342], [7.567, 8.204, 8.648], [1.594, 2.268, 6.174], [10.159, 4.002, 5.563], [4.715, 6.122, 5.671], [6.066, 3.047, 6.477], [4.576, 6.204, 12.404], [6.11, 2.117, 12.468], [0.318, 7.854, 8.082], [0.245, 6.421, 8.855], [1.726, 10.327, 10.64], [8.157, 9.908, 6.547], [0.559, 2.158, 15.131], [4.162, 3.597, 8.534], [0.239, 3.525, 12.768], [5.774, 7.312, 12.19], [7.372, 3.883, 5.952], [3.384, 2.216, 8.135], [7.768, 0.681, 8.689], [3.17, 9.232, 7.44], [5.41, 7.195, 6.681], [5.601, 4.182, 11.045], [7.714, 6.008, 10.116], [0.502, 1.176, 16.448], [5.585, 6.609, 8.196], [2.811, 0.039, 6.546], [4.114, 1.149, 10.837], [9.612, 7.793, 6.961], [8.996, 4.578, 7.837], [4.389, 8.449, 6.749], [5.712, 3.369, 8.049], [5.506, 8.58, 13.152], [4.203, 0.022, 25.171], [9.959, 8.597, 18.451], [5.675, 0.023, 23.786], [0.379, 8.709, 20.192], [2.91, 8.78, 25.543], [8.195, 7.022, 23.592], [6.923, 8.682, 22.006], [4.548, 0.7, 20.873], [0.75, 5.33, 19.784], [8.198, 3.522, 23.593], [9.882, 6.665, 20.498], [4.203, 3.523, 25.174], [6.787, 5.276, 24.078], [1.725, 7.185, 20.013], [8.262, 7.14, 21.515], [5.67, 7.024, 23.784], [0.104, 1.772, 25.594], [0.103, 8.774, 25.596], [6.106, 1.808, 19.654], [2.557, 3.02, 17.153], [8.198, 3.42, 21.433], [4.559, 3.282, 20.282], [4.245, 5.336, 21.686], [2.95, 0.024, 23.585], [5.351, 8.772, 25.599], [7.217, 5.268, 21.906], [9.455, 3.522, 25.174], [3.159, 8.279, 17.985], [1.536, 5.277, 24.072], [2.241, 1.635, 21.924], [8.41, 1.85, 19.729], [6.856, 0.966, 17.59], [1.54, 1.775, 24.071], [0.419, 7.026, 23.781], [3.574, 6.748, 16.107], [6.79, 1.773, 24.079], [10.491, 5.189, 17.817], [9.683, 1.988, 21.819], [5.645, 5.251, 20.196], [5.782, 8.707, 20.317], [5.675, 3.524, 23.787], [4.403, 7.088, 19.88], [1.539, 8.775, 24.07], [0.424, 0.024, 23.78], [0.102, 5.274, 25.597], [5.348, 5.274, 25.6], [8.894, 1.917, 13.636], [2.991, 3.578, 21.428], [9.453, 7.024, 25.174], [8.201, 0.017, 23.593], [1.721, 5.261, 21.786], [9.372, 8.917, 21.531], [6.918, 7.028, 20.035], [8.514, 0.295, 21.396], [2.948, 3.525, 23.59], [9.458, 0.021, 25.173], [8.161, 5.276, 25.547], [8.164, 1.775, 25.549], [9.581, 8.674, 16.573], [2.908, 5.279, 25.543], [4.55, 2.268, 15.56], [8.755, 6.731, 16.213], [6.788, 8.773, 24.077], [2.943, 7.033, 23.588], [0.422, 3.526, 23.781], [2.911, 1.776, 25.542], [4.2, 7.025, 25.172], [5.352, 1.773, 25.6], [2.709, 8.748, 16.014], [6.898, 3.71, 19.841], [8.161, 8.773, 25.55], [3.075, 7.062, 21.474], [9.674, 4.042, 20.194], [3.759, 4.646, 11.665], [9.842, 0.113, 16.247], [10.338, 2.136, 19.736], [1.912, 5.193, 11.782], [4.506, 10.073, 16.152], [3.056, 10.47, 21.437], [6.92, 10.411, 20.114], [0.174, 1.961, 17.86], [3.725, 6.522, 17.877], [7.962, 0.342, 13.352], [9.524, 4.212, 14.979], [5.764, 9.016, 18.266], [1.498, 3.286, 20.022], [8.971, 9.553, 13.762], [6.961, 1.819, 21.894], [1.732, 8.838, 21.991], [2.51, 5.411, 18.477], [10.382, 0.278, 20.175], [2.004, 0.415, 16.469], [4.206, 8.844, 21.668], [7.499, 9.001, 16.228], [4.532, 1.445, 18.337], [3.569, 1.705, 16.819], [7.884, 4.308, 17.314], [0.862, 8.202, 15.927], [2.275, 10.106, 19.931], [3.473, 4.075, 9.91], [5.242, 5.555, 18.155], [6.203, 10.01, 16.868], [9.195, 5.076, 16.604]]}, "structure_after_r2SCAN": {"cell_angstrom": [10.5, 10.5, 31.0], "elements": "O Si Si Si O O O Si O O O Si Si O Si O Si Si Si O Si O O Si O O O Si Si O O O O O Si O O Si O O Si O O O O Si O O Si O O O O Si O Si O O O Si Si O O Si O O O O O O O O Hf O O Hf O O O O Hf O O Hf Hf O Hf O O O Hf O Hf O O O O O Hf O Hf O O O Hf O O Hf O O Hf Hf O O Hf O O O O Hf Hf O O O O Hf O Hf O O Hf O O O Hf O O O Hf O Hf O O Hf O Ta O Ta O O Mo O O Mo Mo O O O O O O O O O O O O Mo O O O O O Mo Mo", "tags": "1110001111100100011011100101100111000101100000110010101100000111001000012121221112122112221111122121211122121111212222112211112222121122222211211111111111111111111111111111111", "positions_angstrom": [[3.697, 3.051, 12.665], [6.819, 3.26, 11.531], [6.676, 7.052, 9.365], [1.159, 3.825, 6.189], [6.919, 7.622, 6.204], [6.469, 1.469, 6.426], [10.45, 4.188, 10.169], [0.344, 4.729, 11.664], [7.589, 0.005, 11.398], [6.721, 0.297, 14.443], [3.782, 9.138, 11.39], [8.874, 3.632, 6.514], [10.361, 4.846, 8.689], [4.194, 0.435, 13.275], [3.841, 4.795, 5.992], [1.033, 4.197, 7.775], [7.846, 0.888, 7.103], [8.206, 0.963, 10.201], [3.341, 10.286, 10.361], [4.77, 3.497, 5.594], [8.176, 5.767, 11.678], [9.815, 0.813, 10.3], [2.944, 8.703, 13.882], [8.081, 8.376, 7.088], [1.217, 0.791, 8.425], [9.774, 5.944, 11.924], [1.856, 8.238, 7.606], [4.065, 9.337, 12.978], [0.507, 10.481, 9.608], [8.982, 2.022, 6.808], [10.392, 9.069, 9.058], [7.878, 4.259, 12.23], [5.82, 7.64, 10.595], [7.268, 6.759, 12.576], [2.26, 1.358, 7.323], [3.602, 4.779, 7.592], [3.718, 9.927, 8.816], [9.965, 2.822, 14.008], [2.317, 4.683, 5.4], [7.708, 2.473, 10.448], [4.526, 1.675, 12.323], [7.567, 8.204, 8.648], [1.594, 2.268, 6.174], [10.159, 4.002, 5.563], [4.715, 6.122, 5.671], [6.066, 3.047, 6.477], [4.584, 6.202, 12.415], [6.11, 2.092, 12.448], [0.318, 7.854, 8.082], [0.245, 6.421, 8.855], [1.735, 10.334, 10.642], [8.157, 9.908, 6.547], [0.47, 2.138, 15.062], [4.162, 3.597, 8.534], [0.188, 3.552, 12.776], [5.787, 7.29, 12.184], [7.372, 3.883, 5.952], [3.384, 2.216, 8.135], [7.768, 0.681, 8.689], [3.17, 9.232, 7.44], [5.41, 7.195, 6.681], [5.61, 4.181, 11.05], [7.721, 5.992, 10.099], [0.341, 1.072, 16.302], [5.585, 6.609, 8.196], [2.811, 0.039, 6.546], [4.112, 1.171, 10.811], [9.612, 7.793, 6.961], [8.996, 4.578, 7.837], [4.389, 8.449, 6.749], [5.712, 3.369, 8.049], [5.52, 8.586, 13.118], [3.843, -0.155, 24.96], [9.73, 8.482, 18.111], [5.315, -0.154, 23.576], [0.013, 8.536, 19.915], [2.55, 8.602, 25.333], [7.835, 6.844, 23.381], [6.562, 8.49, 21.808], [4.222, 0.423, 20.647], [0.383, 5.18, 19.534], [7.838, 3.345, 23.382], [9.486, 6.517, 20.186], [3.843, 3.346, 24.963], [6.427, 5.098, 23.867], [1.36, 7.017, 19.797], [7.9, 6.963, 21.288], [5.31, 6.846, 23.573], [-0.256, 1.595, 25.384], [-0.257, 8.597, 25.386], [5.818, 1.624, 19.516], [2.375, 2.909, 16.953], [7.867, 3.255, 21.234], [4.273, 3.056, 20.191], [3.875, 5.172, 21.447], [2.59, -0.154, 23.375], [4.991, 8.594, 25.389], [6.868, 5.089, 21.698], [9.095, 3.345, 24.964], [2.845, 8.161, 17.792], [1.176, 5.1, 23.862], [1.895, 1.445, 21.685], [8.128, 1.696, 19.556], [6.665, 0.794, 17.45], [1.18, 1.597, 23.86], [0.059, 6.849, 23.571], [3.359, 6.661, 15.906], [6.43, 1.596, 23.869], [9.972, 4.955, 17.638], [9.364, 1.814, 21.662], [5.312, 5.07, 19.989], [5.406, 8.571, 20.147], [5.315, 3.346, 23.576], [4.031, 6.942, 19.669], [1.179, 8.598, 23.859], [0.064, -0.153, 23.57], [-0.258, 5.097, 25.386], [4.988, 5.097, 25.389], [9.009, 1.65, 13.37], [2.65, 3.413, 21.231], [9.093, 6.846, 24.963], [7.841, -0.16, 23.383], [1.353, 5.107, 21.582], [9.012, 8.716, 21.285], [6.535, 6.869, 19.839], [8.212, 0.112, 21.213], [2.588, 3.348, 23.379], [9.098, -0.157, 24.962], [7.801, 5.098, 25.337], [7.804, 1.598, 25.338], [9.393, 8.602, 16.207], [2.548, 5.102, 25.332], [4.453, 2.218, 15.441], [8.737, 6.644, 15.699], [6.428, 8.596, 23.866], [2.583, 6.855, 23.377], [0.062, 3.348, 23.571], [2.551, 1.599, 25.332], [3.84, 6.848, 24.961], [4.992, 1.596, 25.389], [2.528, 8.675, 15.816], [6.585, 3.547, 19.616], [7.801, 8.595, 25.339], [2.702, 6.89, 21.259], [9.384, 3.862, 20.07], [3.762, 4.646, 11.672], [9.659, 0.061, 15.972], [10.058, 1.96, 19.614], [1.904, 5.171, 11.775], [4.335, 9.985, 15.962], [2.692, 10.261, 21.224], [6.636, 10.223, 19.94], [-0.016, 1.743, 17.757], [3.365, 6.392, 17.673], [7.945, 0.147, 13.276], [9.075, 3.863, 14.879], [5.474, 8.848, 18.093], [1.204, 3.165, 19.803], [8.825, 9.267, 13.738], [6.626, 1.65, 21.683], [1.373, 8.677, 21.77], [2.042, 5.332, 18.127], [10.062, 0.092, 20.041], [1.836, 0.312, 16.291], [3.841, 8.643, 21.512], [7.27, 8.84, 16.069], [4.302, 1.298, 18.159], [3.404, 1.611, 16.62], [7.272, 4.628, 16.96], [0.697, 8.17, 15.616], [1.937, 9.909, 19.701], [3.488, 4.072, 9.917], [4.793, 5.312, 18.008], [5.995, 9.856, 16.737], [8.778, 5.001, 16.322]]}, "run_times": ["melt and quench of 2 cells with the learned potential PET-MAD, 64 runs (175 atoms): 2,414 to 6,155 s each on 4 vCPUs (AMD EPYC, Intel Xeon).", "r²SCAN relaxation, 128 runs (175 atoms): 132 to 1,248 s each on 16 vCPUs (AMD EPYC, Intel Xeon).", "HSE06 single point, 4 runs (175 atoms): 655 to 1,782 s each on 16 vCPUs (AMD EPYC, Intel Xeon)."]}